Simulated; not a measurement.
{"formula": "Ba6SbB3S12", "space_group": "P2_1/c", "property": "the gap in a hybrid made for molecules, with unscreened exchange at long range", "method": {"name": "a long-range corrected hybrid, starting from the crystal as relaxed in r²SCAN+rVV10", "program": "dft", "settings": {"hybrid": "CAM-B3LYP"}, "run_in": "CAM-B3LYP", "as_run": ["The DFT code calculated the crystal as relaxed in r²SCAN+rVV10, with no atom moved, in CAM-B3LYP, which has 19% exact exchange at short range and 65% at long range, with parameters fitted to molecules."], "in_general": "CAM-B3LYP (Yanai et al., 2004) and LC-ωPBE (Vydrov and Scuseria, 2006) lack a crystal's screening. Spin–orbit coupling and zero-point motion are left out. Allowing for those, in our tests CAM-B3LYP's gaps were 1 to 3 eV too wide in semiconductors and main-group oxides, and LC-ωPBE's 4 to 5, reaching 5 and 7 with partly filled d shells. CAM-B3LYP was within about 1 eV in alkali halides and alkaline-earth fluorides. The DFT code gives the levels and the moments. Our own scripts find the band edges, taking levels between the k-mesh's points from a like hybrid of shorter range."}, "notes": ["The DFT code calculated the crystal as relaxed in r²SCAN+rVV10, with no atom moved, in CAM-B3LYP, which has 19% exact exchange at short range and 65% at long range, with parameters fitted to molecules."], "structure": {"cell": {"a": 12.895, "b": 21.103, "c": 8.396, "beta": 101.65}, "sites": [["Ba", "4e", 0.0121, 0.1588, 0.3728], ["Ba", "4e", 0.1091, 0.6316, 0.658], ["Ba", "4e", 0.2642, 0.0825, 0.0585], ["Ba", "4e", 0.2694, 0.0129, 0.5495], ["Ba", "4e", 0.3678, 0.6376, 0.4047], ["Ba", "4e", 0.485, 0.6669, 0.9702], ["Sb", "4e", 0.2607, 0.248, 0.2368], ["B", "4e", 0.0568, 0.0056, 0.7688], ["B", "4e", 0.2357, 0.7201, 0.0274], ["B", "4e", 0.471, 0.5315, 0.7335], ["S", "4e", 0.0784, 0.0194, 0.2382], ["S", "4e", 0.0922, 0.0849, 0.71], ["S", "4e", 0.1119, 0.2046, 0.0369], ["S", "4e", 0.1317, 0.7384, 0.3929], ["S", "4e", 0.1654, 0.5483, 0.3458], ["S", "4e", 0.2301, 0.6343, 0.0315], ["S", "4e", 0.2636, 0.1536, 0.4172], ["S", "4e", 0.3359, 0.5566, 0.7295], ["S", "4e", 0.3447, 0.7397, 0.6598], ["S", "4e", 0.4096, 0.2062, 0.1272], ["S", "4e", 0.4344, 0.4113, 0.315], ["S", "4e", 0.4939, 0.5493, 0.2042]], "relaxed_in": "r²SCAN+rVV10", "starting_structure": "a measured one from the Crystallography Open Database"}, "values": {"band_gap_by_CAM-B3LYP_in_eV": 6.19}, "notes_on_the_results": {"notes": ["Band gap (CAM-B3LYP): 6.19 eV, indirect, from a point near k = (0.23, 0, −0.39) to the zone-boundary point k = (0.5, 0, 0). The least direct gap is 6.22 eV, at a point near k = (0.15, 0, −0.16). r²SCAN+rVV10's own gap is 2.81 eV, and direct. Here k is in the reciprocal axes of the conventional cell."]}, "run_times": {"this_calculation": ["CAM-B3LYP single point (88 atoms, 3 k-points): 9.2 min on 32 vCPUs (AMD EPYC).", "The DFT code, double-range-separated hybrid single point with band energies (88 atoms, 3 k-points, bands at 3 k-points): 82 min on 32 vCPUs (AMD EPYC).", "Together these used 49 vCPU-hours."]}}